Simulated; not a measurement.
{"material": "Ti₂AlC on InP(001)", "family": "semiconductors under one contact", "design": {"semiconductor": "InP", "face": "(001)", "contact": "Ti2AlC"}, "name": "Ti₂AlC on InP(001)", "semiconductor": "InP", "semiconductor_face": "(001)", "contact": "Ti2AlC", "contact_structure": "MAX phase", "contact_space_group": "P6_3/mmc", "spin": "none, so any magnetic order is left out", "terminating_element": null, "segregated_element": null, "method": "Periodic cells of alternating semiconductor and contact, each with two interfaces and its own orientation of the contact, which takes the strain. The learned potential PET-MAD chose each cell's endings and arrangement. Our DFT code then relaxed all but the semiconductor's middle in r²SCAN (PAW, 480 eV). A barrier joins r²SCAN's Fermi level to the bulk's HSE06 band edges through the electrostatic potential in that middle, with spin–orbit coupling in the valence edge. It and the interface energy are means of the cell's two interfaces. The interface energy is against the bulk semiconductor and the strained contact, whose strain energy is the learned potential's, at the chemical potentials given, which are in the middle of any range that is left free, and against the pure element for any added atoms. That with no reservoir has each cell at the potentials that favour it least, of those that the two crystals allow. A relaxation has settled once its forces are under 0.12 eV/Å and the next step promises under 0.03 eV, or once they are under 0.35 eV/Å and two steps have gained under 0.03 eV.", "check_against_measurements": {"summary": "The calculated electron barriers were compared with 84 published values, for cleanly laid metals and a few silicides on 16 semiconductors, and their difference between two semiconductors under one contact was 0.42 eV off (root mean square), or 0.38 eV without two partly finished cases. Diamond, SiC, GaN and ZnO were then set aside, as their barriers had been 0.6 to 1.2 eV off in separate checks of changing the contact, and on the other eleven it was 0.30 eV off, against 0.58 eV for predicting none, with barriers that were 0.16 eV too low on average, and nearly 0.4 eV on ZnS, ZnTe and CdTe. The difference between two contacts on one III–V crystal was worse than predicting none, and so was that between two nitrides or other such compounds on Si or Ge. On Ge, counting a later comparison, six of the seven contacts that were calculated under 0.35 eV measure 0.49 to 0.60. The ordered alloys, InAs, GaSb, AlSb, AlP, BP, BAs, BeTe, CdSe, the polar faces of CdS, compound contacts on any of these but Si and Ge, hole barriers, interface energies and the effect of changing the face are unchecked.", "properties": {"electron barrier": {"bar": "missed, with an error in a change of 0.42 eV, against a bar of 0.40 and 1.50 for predicting no change, once two partly finished cases are counted", "least_change_taken_as_resolved": "0.45 eV"}}, "failed": {"a barrier's change between two contacts on one III–V crystal": "an error in a change of 0.22 eV, against a bar of 0.40 and 0.17 for predicting no change", "a barrier's change between two nitrides or other such compounds on Si or Ge": "an error in a change of 0.36 eV, against a bar of 0.40 and 0.26 for predicting no change"}}, "notes": ["every interface is clean and at 0 K; the search lets the outer 3 to 4 Å of each crystal mix, which for a reactive metal can take up most or all of the contact, as that may be only 11 Å thick", "the search is short and can miss the lowest arrangement, and the barriers have no image lowering or band bending", "the k-mesh is shifted to leave out the zone's centre, so states at a band's very edge aren't sampled; a negative barrier means that the Fermi level lies in the band, and its size is rough", "VASP supplied the band edges' small steps from the k-mesh to the true extrema, and the spin–orbit shift"], "caution": "Some of these results are doubtful; see the notes after them.", "electron_barrier_eV": 0.19, "hole_barrier_eV": 1.15, "hse06_band_gap_eV": 1.34, "interface_energy_J_per_m2": -0.32, "interface_energy_with_no_reservoir_J_per_m2": 1.07, "values_are": "means over the cells", "cells_without_a_result": 0, "barrier_standard_error_eV": 0.17, "barrier_standard_error_is": "from the difference between a cell's two interfaces", "chemical_potentials_against_the_elements_eV": {"In": -0.38, "P": -0.38, "Ti": -0.55, "Al": -1.1, "C": -1.1}, "cells": [{"contact_face": "(0001)", "contact_strains_percent": [5.7, -5.8], "area_angstrom2": 104.6, "formula": "C39Al26In48P58Ti78", "electron_barrier_eV": 0.19, "hole_barrier_eV": 1.15, "interface_energy_J_per_m2": -0.32, "rough_electron_barriers_at_the_semiconductors_upper_and_lower_faces_from_the_field_in_its_middle_eV": [0.36, 0.02], "k_mesh": [4, 2, 1], "largest_force_eV_per_angstrom": 0.067, "relaxation_settled": true, "thickest_mixed_layer_angstrom": 0.0, "contact_atoms": 143, "contact_atoms_over_3.6_angstrom_from_the_semiconductors": 92, "structure_from_the_learned_potential": {"lattice_angstrom": [[-8.349, 0.0, 0.0], [-4.174, -12.523, 0.0], [4.194, 3.785, 43.57]], "species": ["Ti", "Ti", "Ti", "Ti", "Ti", "Ti", "Ti", "Ti", "Ti", "Ti", "Ti", "Ti", "Ti", "C", "C", "C", "C", "C", "C", "C", "C", "C", "C", "C", "C", "C", "Ti", "Ti", "Ti", "Ti", "Ti", "Ti", "Ti", "Ti", "Ti", "Ti", "Ti", "Ti", "Ti", "P", "P", "P", "P", "P", "P", "P", "P", "In", "In", "In", "In", "In", "In", "P", "P", "P", "P", "P", "P", "In", "In", "In", "In", "In", "In", "P", "P", "P", "P", "P", "P", "In", "In", "In", "In", "In", "In", "P", "P", "P", "P", "P", "P", "In", "In", "In", "In", "In", "In", "P", "P", "P", "P", "P", "P", "In", "In", "In", "In", "In", "In", "P", "P", "P", "P", "P", "P", "In", "In", "In", "In", "In", "In", "P", "P", "P", "P", "P", "P", "In", "In", "In", "In", "In", "In", "P", "P", "P", "P", "P", "P", "In", "In", "In", "In", "In", "In", "P", "P", "P", "P", "P", "P", "P", "P", "Ti", "Ti", "Ti", "Ti", "Ti", "Ti", "Ti", "Ti", "Ti", "Ti", "Ti", "Ti", "Ti", "C", "C", "C", "C", "C", "C", "C", "C", "C", "C", "C", "C", "C", "Ti", "Ti", "Ti", "Ti", "Ti", "Ti", "Ti", "Ti", "Ti", "Ti", "Ti", "Ti", "Ti", "Al", "Al", "Al", "Al", "Al", "Al", "Al", "Al", "Al", "Al", "Al", "Al", "Al", "Ti", "Ti", "Ti", "Ti", "Ti", "Ti", "Ti", "Ti", "Ti", "Ti", "Ti", "Ti", "Ti", "C", "C", "C", "C", "C", "C", "C", "C", "C", "C", "C", "C", "C", "Ti", "Ti", "Ti", "Ti", "Ti", "Ti", "Ti", "Ti", "Ti", "Ti", "Ti", "Ti", "Ti", "Al", "Al", "Al", "Al", "Al", "Al", "Al", "Al", "Al", "Al", "Al", "Al", "Al"], "cartesian_positions_angstrom": [[-2.924, -6.073, -16.174], [-5.539, -4.107, -16.169], [-2.593, -3.154, -16.168], [-8.704, -8.0, -16.149], [-8.395, -5.083, -16.156], [-5.808, -7.017, -16.131], [-5.212, -1.216, -16.108], [-8.089, -2.196, -16.103], [-3.226, -8.961, -16.102], [-2.273, -0.264, -16.092], [-6.132, -9.907, -16.09], [-9.021, -10.873, -16.077], [-11.899, -11.852, -16.077], [-3.683, -4.466, -15.11], [-9.484, -6.395, -15.02], [-3.362, -1.577, -15.01], [-4.012, -7.345, -15.008], [-6.572, -5.41, -14.995], [-4.31, -10.252, -14.976], [-6.852, -8.314, -14.962], [-9.179, -3.502, -14.952], [-6.322, -2.53, -14.946], [-9.785, -9.267, -14.931], [-7.221, -11.198, -14.916], [-0.488, -0.622, -14.899], [-10.108, -12.163, -14.888], [-4.472, -2.886, -13.962], [-7.694, -6.714, -13.92], [-1.91, -4.804, -13.856], [-4.732, -5.694, -13.853], [-5.391, -11.521, -13.83], [-10.54, -7.653, -13.815], [-8.008, -9.54, -13.79], [-7.077, -0.963, -13.79], [-7.431, -3.863, -13.8], [-4.132, -0.005, -13.775], [-1.597, -1.951, -13.755], [-4.998, -8.646, -13.758], [-10.832, -10.571, -13.738], [-3.488, -3.976, -12.048], [-8.743, -7.849, -11.997], [-8.131, -2.256, -11.909], [-4.255, -7.11, -11.891], [-4.28, -10.599, -11.88], [-8.644, -10.994, -11.847], [-8.328, -5.543, -11.853], [-4.011, -1.756, -11.766], [-2.195, -6.311, -10.437], [-6.454, -10.446, -10.435], [-6.182, -6.174, -10.415], [-6.151, -2.004, -10.273], [-10.59, -10.447, -10.259], [-1.839, -2.086, -10.27], [-6.379, -8.33, -8.976], [-6.117, -4.138, -8.872], [-6.231, -12.484, -8.869], [-1.997, -4.218, -8.866], [-10.514, -8.351, -8.841], [-10.487, -12.504, -8.775], [-8.404, -8.361, -7.402], [-8.253, -4.204, -7.405], [-4.29, -8.347, -7.432], [-4.064, -4.16, -7.359], [-4.16, 0.003, -7.388], [-0.036, 0.011, -7.305], [-8.339, -6.28, -5.921], [-8.347, -2.119, -5.913], [-4.18, -6.272, -5.928], [-4.164, -2.074, -5.906], [-8.346, -10.439, -5.915], [-4.189, -10.402, -5.902], [-6.262, -10.436, -4.428], [-6.262, -6.262, -4.428], [-10.436, -10.436, -4.428], [-2.087, -6.262, -4.428], [-2.087, -2.087, -4.428], [-6.262, -2.087, -4.428], [-6.262, -8.349, -2.952], [-6.262, -4.174, -2.952], [-10.436, -8.349, -2.952], [-2.087, -4.174, -2.952], [-6.262, -12.524, -2.952], [-10.436, -12.524, -2.952], [0.0, 0.0, -1.476], [-4.174, -8.349, -1.476], [-4.174, 0.0, -1.476], [-8.349, -8.349, -1.476], [-8.349, -4.174, -1.476], [-4.174, -4.174, -1.476], [-4.174, -10.436, 0.0], [-4.174, -6.262, 0.0], [-8.349, -10.436, 0.0], [-8.349, -6.262, 0.0], [-8.349, -2.087, 0.0], [-4.174, -2.087, 0.0], [-6.262, -2.087, 1.476], [-10.436, -10.436, 1.476], [-2.087, -2.087, 1.476], [-6.262, -10.436, 1.476], [-6.262, -6.262, 1.476], [-2.087, -6.262, 1.476], [-10.436, -12.524, 2.952], [-10.436, -8.349, 2.952], [-6.262, -12.524, 2.952], [-6.262, -8.349, 2.952], [-6.262, -4.174, 2.952], [-2.087, -4.174, 2.952], [-4.174, -4.174, 4.428], [-4.174, 0.0, 4.428], [-8.349, -4.174, 4.428], [0.0, 0.0, 4.428], [-4.174, -8.349, 4.428], [-8.349, -8.349, 4.428], [-4.188, -2.088, 5.884], [-8.357, -10.426, 5.936], [-8.363, -2.069, 5.928], [-4.15, -10.449, 5.952], [-4.137, -6.265, 5.866], [-8.362, -6.275, 5.906], [-2.101, -6.332, 7.39], [-2.13, -2.01, 7.377], [-6.226, -6.267, 7.282], [-6.253, -2.07, 7.371], [-10.417, -10.482, 7.477], [-6.261, -10.42, 7.405], [-2.124, -4.171, 8.74], [-6.276, -4.215, 8.771], [-6.139, -8.272, 8.824], [-6.102, -0.078, 8.957], [-6.485, -12.476, 8.934], [-10.481, -8.365, 8.965], [-0.048, -0.122, 10.011], [-8.267, -8.233, 10.226], [-8.382, -4.238, 10.182], [-4.192, -4.063, 10.235], [-4.237, -8.308, 10.584], [-8.362, -12.502, 10.923], [-8.709, -2.127, 11.726], [-3.802, -10.805, 11.757], [-2.606, -2.243, 11.785], [-9.966, -10.397, 11.79], [-8.5, -6.209, 11.827], [-3.699, -6.009, 11.84], [-5.494, -2.459, 11.89], [-6.944, -9.726, 11.888], [-4.472, -4.166, 13.633], [-1.273, -0.382, 13.651], [-7.729, -8.047, 13.649], [-5.226, -9.943, 13.658], [-8.125, -10.945, 13.65], [-10.299, -6.102, 13.669], [-4.139, -1.328, 13.691], [-10.648, -9.023, 13.72], [-4.812, -7.077, 13.726], [-7.085, -2.257, 13.731], [-7.417, -5.149, 13.755], [-10.933, -11.866, 13.752], [-1.593, -3.2, 13.798], [-6.248, -11.278, 14.79], [-5.581, -5.482, 14.807], [-8.827, -9.33, 14.822], [-2.702, -4.525, 14.851], [-3.038, -7.399, 14.844], [-7.854, -0.659, 14.851], [-5.95, -8.375, 14.846], [-9.14, -12.245, 14.857], [-11.688, -10.302, 14.89], [-8.14, -3.559, 14.9], [-8.471, -6.441, 14.904], [-2.337, -1.631, 14.913], [-5.235, -2.601, 14.921], [-7.021, -9.686, 15.982], [-3.141, -0.031, 15.986], [-4.455, -11.594, 15.994], [-9.582, -7.741, 15.995], [-4.128, -8.708, 16.002], [-6.664, -6.784, 16.004], [-3.794, -5.811, 16.009], [-6.325, -3.906, 16.015], [-6.027, -1.005, 16.02], [-3.446, -2.934, 16.028], [-9.245, -4.855, 16.032], [-9.876, -10.632, 16.03], [-8.897, -1.951, 16.055], [-8.091, -10.979, 18.286], [-5.234, -10.001, 18.281], [-10.685, -9.037, 18.29], [-7.784, -8.095, 18.28], [-4.239, -1.33, 18.296], [-1.379, -0.356, 18.295], [-11.01, -11.943, 18.29], [-4.565, -4.236, 18.297], [-1.678, -3.267, 18.306], [-7.113, -2.318, 18.303], [-4.893, -7.116, 18.289], [-10.361, -6.158, 18.291], [-7.447, -5.201, 18.298], [-9.891, -10.632, 20.574], [-7.001, -9.669, 20.579], [-4.112, -8.705, 20.579], [-9.569, -7.744, 20.58], [-6.034, -1.001, 20.58], [-3.146, -0.035, 20.581], [-4.432, -11.593, 20.58], [-6.353, -3.895, 20.584], [-3.464, -2.929, 20.581], [-8.922, -1.962, 20.578], [-6.678, -6.783, 20.58], [-3.788, -5.819, 20.583], [-9.245, -4.857, 20.581], [-9.127, -12.226, 21.725], [-6.237, -11.262, 21.728], [-11.696, -10.299, 21.727], [-8.807, -9.337, 21.726], [-5.27, -2.597, 21.728], [-2.38, -1.632, 21.726], [-7.841, -0.666, 21.728], [-5.592, -5.488, 21.732], [-2.702, -4.524, 21.73], [-8.16, -3.561, 21.728], [-5.916, -8.374, 21.729], [-3.025, -7.413, 21.731], [-8.483, -6.451, 21.73], [-8.046, -10.928, 22.877], [-5.156, -9.963, 22.882], [-10.614, -9.004, 22.883], [-7.724, -8.043, 22.884], [-4.189, -1.297, 22.877], [-1.303, -0.332, 22.88], [-10.935, -11.892, 22.88], [-4.508, -4.191, 22.884], [-1.619, -3.226, 22.878], [-7.079, -2.263, 22.879], [-4.832, -7.08, 22.885], [-10.29, -6.117, 22.885], [-7.4, -5.157, 22.882], [-9.812, -10.575, 25.165], [-6.948, -9.627, 25.181], [-4.054, -8.655, 25.187], [-9.498, -7.703, 25.182], [-5.959, -0.961, 25.146], [-7.285, -12.499, 25.16], [-4.389, -11.529, 25.151], [-6.285, -3.872, 25.158], [-3.4, -2.885, 25.16], [-8.873, -1.919, 25.148], [-6.603, -6.753, 25.188], [-3.716, -5.79, 25.18], [-9.176, -4.819, 25.174]]}, "structure_relaxed_in_r2scan": {"lattice_angstrom": [[-8.349, 0.0, 0.0], [-4.174, -12.523, 0.0], [4.194, 3.796, 43.527]], "species": ["Ti", "Ti", "Ti", "Ti", "Ti", "Ti", "Ti", "Ti", "Ti", "Ti", "Ti", "Ti", "Ti", "C", "C", "C", "C", "C", "C", "C", "C", "C", "C", "C", "C", "C", "Ti", "Ti", "Ti", "Ti", "Ti", "Ti", "Ti", "Ti", "Ti", "Ti", "Ti", "Ti", "Ti", "P", "P", "P", "P", "P", "P", "P", "P", "In", "In", "In", "In", "In", "In", "P", "P", "P", "P", "P", "P", "In", "In", "In", "In", "In", "In", "P", "P", "P", "P", "P", "P", "In", "In", "In", "In", "In", "In", "P", "P", "P", "P", "P", "P", "In", "In", "In", "In", "In", "In", "P", "P", "P", "P", "P", "P", "In", "In", "In", "In", "In", "In", "P", "P", "P", "P", "P", "P", "In", "In", "In", "In", "In", "In", "P", "P", "P", "P", "P", "P", "In", "In", "In", "In", "In", "In", "P", "P", "P", "P", "P", "P", "In", "In", "In", "In", "In", "In", "P", "P", "P", "P", "P", "P", "P", "P", "Ti", "Ti", "Ti", "Ti", "Ti", "Ti", "Ti", "Ti", "Ti", "Ti", "Ti", "Ti", "Ti", "C", "C", "C", "C", "C", "C", "C", "C", "C", "C", "C", "C", "C", "Ti", "Ti", "Ti", "Ti", "Ti", "Ti", "Ti", "Ti", "Ti", "Ti", "Ti", "Ti", "Ti", "Al", "Al", "Al", "Al", "Al", "Al", "Al", "Al", "Al", "Al", "Al", "Al", "Al", "Ti", "Ti", "Ti", "Ti", "Ti", "Ti", "Ti", "Ti", "Ti", "Ti", "Ti", "Ti", "Ti", "C", "C", "C", "C", "C", "C", "C", "C", "C", "C", "C", "C", "C", "Ti", "Ti", "Ti", "Ti", "Ti", "Ti", "Ti", "Ti", "Ti", "Ti", "Ti", "Ti", "Ti", "Al", "Al", "Al", "Al", "Al", "Al", "Al", "Al", "Al", "Al", "Al", "Al", "Al"], "cartesian_positions_angstrom": [[-2.912, -6.067, -16.142], [-5.543, -4.113, -16.163], [-2.592, -3.152, -16.154], [-8.696, -7.993, -16.132], [-8.396, -5.076, -16.13], [-5.805, -7.019, -16.124], [-5.205, -1.215, -16.108], [-8.098, -2.197, -16.087], [-3.222, -8.951, -16.091], [-2.268, -0.257, -16.084], [-6.12, -9.906, -16.083], [-9.013, -10.88, -16.077], [-11.905, -11.843, -16.064], [-3.699, -4.457, -15.089], [-9.461, -6.402, -14.984], [-3.366, -1.578, -15.003], [-4.016, -7.338, -15.002], [-6.572, -5.413, -14.97], [-4.31, -10.248, -14.962], [-6.841, -8.318, -14.932], [-9.174, -3.498, -14.924], [-6.313, -2.525, -14.945], [-9.761, -9.273, -14.933], [-7.219, -11.197, -14.914], [-0.483, -0.617, -14.881], [-10.105, -12.16, -14.867], [-4.476, -2.874, -13.951], [-7.658, -6.729, -13.891], [-1.91, -4.799, -13.837], [-4.73, -5.712, -13.851], [-5.383, -11.52, -13.805], [-10.529, -7.674, -13.799], [-7.985, -9.57, -13.788], [-7.056, -0.983, -13.773], [-7.403, -3.854, -13.787], [-4.125, 0.005, -13.777], [-1.612, -1.937, -13.751], [-4.992, -8.638, -13.749], [-10.819, -10.557, -13.753], [-3.446, -3.881, -12.052], [-8.76, -7.893, -12.0], [-8.162, -2.257, -11.904], [-4.172, -7.098, -11.891], [-4.242, -10.573, -11.888], [-8.712, -11.015, -11.86], [-8.334, -5.52, -11.863], [-4.024, -1.644, -11.794], [-2.145, -6.325, -10.407], [-6.472, -10.447, -10.516], [-6.171, -6.155, -10.475], [-6.15, -1.973, -10.3], [-10.606, -10.438, -10.236], [-1.858, -2.119, -10.277], [-6.378, -8.323, -9.017], [-6.119, -4.129, -8.901], [-6.256, -12.488, -8.901], [-2.005, -4.235, -8.844], [-10.509, -8.347, -8.812], [-10.503, -12.5, -8.757], [-8.378, -8.363, -7.402], [-8.25, -4.208, -7.41], [-4.303, -8.349, -7.438], [-4.083, -4.163, -7.358], [-4.162, -0.0, -7.393], [-0.067, 0.01, -7.317], [-8.334, -6.279, -5.916], [-8.349, -2.118, -5.912], [-4.186, -6.275, -5.922], [-4.167, -2.075, -5.902], [-8.343, -10.44, -5.913], [-4.196, -10.403, -5.902], [-6.262, -10.436, -4.428], [-6.262, -6.262, -4.428], [-10.436, -10.436, -4.428], [-2.087, -6.262, -4.428], [-2.087, -2.087, -4.428], [-6.262, -2.087, -4.428], [-6.262, -8.349, -2.952], [-6.262, -4.174, -2.952], [-10.436, -8.349, -2.952], [-2.087, -4.174, -2.952], [-6.262, -12.524, -2.952], [-10.436, -12.524, -2.952], [0.0, 0.0, -1.476], [-4.174, -8.349, -1.476], [-4.174, 0.0, -1.476], [-8.349, -8.349, -1.476], [-8.349, -4.174, -1.476], [-4.174, -4.174, -1.476], [-4.174, -10.436, 0.0], [-4.174, -6.262, 0.0], [-8.349, -10.436, 0.0], [-8.349, -6.262, 0.0], [-8.349, -2.087, 0.0], [-4.174, -2.087, 0.0], [-6.262, -2.087, 1.476], [-10.436, -10.436, 1.476], [-2.087, -2.087, 1.476], [-6.262, -10.436, 1.476], [-6.262, -6.262, 1.476], [-2.087, -6.262, 1.476], [-10.436, -12.524, 2.952], [-10.436, -8.349, 2.952], [-6.262, -12.524, 2.952], [-6.262, -8.349, 2.952], [-6.262, -4.174, 2.952], [-2.087, -4.174, 2.952], [-4.174, -4.174, 4.428], [-4.174, 0.0, 4.428], [-8.349, -4.174, 4.428], [0.0, 0.0, 4.428], [-4.174, -8.349, 4.428], [-8.349, -8.349, 4.428], [-4.185, -2.094, 5.869], [-8.365, -10.423, 5.944], [-8.354, -2.071, 5.91], [-4.161, -10.446, 5.944], [-4.136, -6.262, 5.865], [-8.365, -6.281, 5.911], [-2.11, -6.376, 7.414], [-2.122, -2.027, 7.355], [-6.221, -6.291, 7.301], [-6.245, -2.075, 7.366], [-10.438, -10.464, 7.496], [-6.261, -10.41, 7.43], [-2.083, -4.181, 8.726], [-6.251, -4.214, 8.775], [-6.096, -8.273, 8.871], [-6.071, -0.088, 8.944], [-6.485, -12.507, 8.918], [-10.58, -8.378, 9.034], [-0.031, -0.206, 9.954], [-8.297, -8.249, 10.162], [-8.356, -4.261, 10.205], [-4.15, -4.015, 10.218], [-4.308, -8.352, 10.866], [-8.333, -12.455, 10.946], [-8.711, -2.172, 11.766], [-3.919, -11.073, 11.839], [-2.659, -2.274, 11.814], [-10.093, -10.441, 11.8], [-8.478, -6.255, 11.842], [-3.683, -5.889, 11.87], [-5.546, -2.426, 11.89], [-7.041, -9.751, 11.851], [-4.466, -4.153, 13.642], [-1.25, -0.36, 13.641], [-7.739, -8.034, 13.649], [-5.252, -9.921, 13.602], [-8.126, -10.941, 13.652], [-10.294, -6.086, 13.685], [-4.146, -1.313, 13.703], [-10.632, -9.022, 13.717], [-4.793, -7.057, 13.694], [-7.077, -2.258, 13.748], [-7.408, -5.14, 13.748], [-10.912, -11.882, 13.769], [-1.581, -3.195, 13.797], [-6.245, -11.262, 14.761], [-5.567, -5.469, 14.798], [-8.818, -9.331, 14.82], [-2.691, -4.513, 14.862], [-3.046, -7.384, 14.829], [-7.848, -0.654, 14.852], [-5.948, -8.356, 14.804], [-9.132, -12.238, 14.874], [-11.689, -10.287, 14.872], [-8.131, -3.554, 14.911], [-8.463, -6.43, 14.894], [-2.332, -1.618, 14.9], [-5.221, -2.585, 14.929], [-7.008, -9.673, 15.966], [-3.125, -0.014, 15.982], [-4.458, -11.577, 15.987], [-9.581, -7.728, 15.989], [-4.125, -8.699, 15.983], [-6.659, -6.774, 15.986], [-3.787, -5.8, 16.004], [-6.315, -3.894, 16.016], [-6.018, -1.008, 16.033], [-3.438, -2.921, 16.031], [-9.234, -4.855, 16.04], [-9.865, -10.621, 16.032], [-8.894, -1.938, 16.05], [-8.122, -11.007, 18.273], [-5.278, -10.026, 18.262], [-10.737, -9.07, 18.27], [-7.828, -8.127, 18.258], [-4.276, -1.358, 18.287], [-1.417, -0.382, 18.284], [-11.073, -11.966, 18.276], [-4.606, -4.268, 18.288], [-1.717, -3.286, 18.298], [-7.164, -2.353, 18.294], [-4.941, -7.141, 18.274], [-10.414, -6.188, 18.279], [-7.489, -5.243, 18.288], [-9.886, -10.627, 20.553], [-6.993, -9.664, 20.56], [-4.108, -8.699, 20.559], [-9.564, -7.737, 20.558], [-6.032, -0.994, 20.561], [-3.142, -0.03, 20.564], [-4.428, -11.588, 20.562], [-6.349, -3.89, 20.567], [-3.459, -2.922, 20.564], [-8.919, -1.956, 20.561], [-6.671, -6.777, 20.564], [-3.783, -5.812, 20.562], [-9.24, -4.849, 20.563], [-9.127, -12.221, 21.71], [-6.236, -11.257, 21.715], [-11.694, -10.294, 21.71], [-8.805, -9.332, 21.707], [-5.269, -2.591, 21.712], [-2.379, -1.627, 21.714], [-7.84, -0.66, 21.714], [-5.59, -5.482, 21.719], [-2.7, -4.518, 21.715], [-8.159, -3.555, 21.714], [-5.913, -8.369, 21.717], [-3.023, -7.407, 21.714], [-8.481, -6.445, 21.713], [-8.048, -10.925, 22.863], [-5.155, -9.961, 22.867], [-10.613, -9.001, 22.866], [-7.724, -8.04, 22.867], [-4.189, -1.294, 22.863], [-1.304, -0.329, 22.867], [-10.936, -11.888, 22.865], [-4.507, -4.186, 22.868], [-1.617, -3.223, 22.865], [-7.078, -2.258, 22.863], [-4.83, -7.074, 22.871], [-10.288, -6.113, 22.867], [-7.4, -5.152, 22.87], [-9.774, -10.526, 25.142], [-6.906, -9.591, 25.158], [-3.99, -8.622, 25.159], [-9.441, -7.659, 25.157], [-5.914, -0.919, 25.129], [-7.245, -12.46, 25.137], [-4.338, -11.497, 25.131], [-6.228, -3.828, 25.136], [-3.346, -2.837, 25.14], [-8.82, -1.88, 25.126], [-6.558, -6.717, 25.165], [-3.66, -5.747, 25.154], [-9.13, -4.779, 25.148]]}}], "notes_on_the_results": {"notes": ["in cell 1 the two interfaces together are rich in the semiconductor's anions, as the search could choose among a face's endings and add atoms; a real contact with fewer to draw on could have another barrier", "at electron barriers under 0.09 eV the Fermi level is inside r²SCAN's own conduction band, whose electrons may hold the barrier up", "a negative interface energy may mean that the two crystals gain by reacting, or may come from where a free chemical potential was put in its range. The barrier is that of the arrangements found, and another search could give a different one", "the search could add or remove atoms at the chemical potentials given, as if from a reservoir, and the interface energy includes what that gained; had the two crystals been their only source, with pure elements left over, the same cells would give 1.07 J/m², or less if those elements reacted in turn"]}, "run_times": ["structure search with the learned potential PET-MAD (249 atoms): 1,672 s on 16 vCPUs (AMD EPYC).", "r²SCAN relaxation in our DFT code (249 atoms): 353 s on 60 vCPUs (Intel Xeon).", "r²SCAN single point in our DFT code (249 atoms): 571 s on 60 vCPUs (Intel Xeon)."]}